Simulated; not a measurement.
{"formula": "La3Zn2", "space_group": "I4/mmm", "property": "relaxed structure and formation energy", "method": {"name": "r²SCAN", "program": "dft", "known_error": "On alloys and other crystals with few anions or none in our tests, it missed measured formation enthalpies by 0.05 eV per atom and volumes by 1.5% on average. Its competing phases and elements may have used one too. Put on one zero, their energies agreed within 0.13 meV per atom in nine of ten, but about one magnetic run in fifty ended in another state."}, "notes": ["A learned potential took the relaxation's first steps, and DFT finished it. No distortion of lower symmetry was looked for, except any that an order of spins or orbitals brings, so the crystal may be unstable against one.", "The hull is built from a list of measured and predicted phases of these elements, in the same method. Most of those were relaxed by a learned potential and then loosely by DFT, which in a few left the potential's cell as it was.", "The states at the Fermi level are averaged over about 0.1 eV.", "A label such as La1 counts that element's sites, in the structure's order.", "The formation energy is relative to double hcp La and hcp Zn.", "Our list of phases has no other structure of this formula, so none was compared."], "caution": "Some of these results are doubtful; see the notes after them.", "values": {"formation_energy_eV_per_atom": -0.273, "energy_above_hull_meV_per_atom": 4, "cohesive_energy_eV_per_atom": 3.22, "band_gap_eV": 0.0, "states_at_fermi_level_per_eV_per_atom": 0.88, "unenhanced_sommerfeld_coefficient_mJ_per_K2_per_mol_of_atoms": 2.08, "density_g_per_cm3": 6.34, "volume_Å3_per_atom": 28.68, "magnetic_order": "ferrimagnetic", "kind_of_order_is_decided_in_this_method": false, "net_moment_μB_per_formula_unit": 0.52, "dimensions_of_bonding": 3, "is_polar": false, "nearest_neighbours_Å": {"La–Zn": 3.2}, "neighbours": {"La1": "8 Zn at 3.28 Å and 6 La (2 at 3.59 and 4 at 3.81 Å)", "La2": "4 Zn at 3.20 Å and 9 La (1 at 3.59, 4 at 3.79 and 4 at 3.81 Å)", "Zn": "8 La (4 at 3.20 and 4 at 3.28 Å)"}, "shortest_distances_of_other_pairs_Å": {"Zn–Zn": 3.75}, "lowest_mixture_of_other_formulas": [{"formula": "La2Zn", "space_group": "I4/mmm", "share_of_atoms": 0.6, "formation_energy_eV_per_atom": -0.242, "structure_is_by_analogy": true}, {"formula": "LaZn", "space_group": "Pm-3m", "share_of_atoms": 0.4, "formation_energy_eV_per_atom": -0.329, "structure_is_from": "the Materials Project"}], "energy_above_that_mixture_meV_per_atom": 4}, "structure": {"cell": {"a": 3.815, "c": 19.709}, "sites": [["La", "2a", 0, 0, 0], ["La", "4e", 0, 0, 0.1824], ["Zn", "4e", 0, 0, 0.4049]], "relaxed_in": "r²SCAN", "before_relaxation": {"source": "a calculated one from the Alexandria database", "space_group": "I4/mmm", "cell": {"a": 3.809, "c": 19.659}, "sites": [["La", "2a", 0, 0, 0], ["La", "4e", 0, 0, 0.1836], ["Zn", "4e", 0, 0, 0.405]]}}, "notes_on_the_results": {"notes": ["The relaxed crystal is itself among the listed phases, one from Alexandria.", "The magnetic order is undecided, since the lowest states are too close to rank with confidence. DFT often gives a metal weak moments that the real one lacks, so this one's may not be real."]}, "run_times": {"relaxation_and_ground_state": ["The learned potential PET-MAD, first guess at the structure, which DFT may not use (5 atoms): 13 s on 4 vCPUs (AMD EPYC).", "r²SCAN single point, 12 runs: from 6 s (5 atoms, 243 k-points, light settings) to 36 s (5 atoms, 675 k-points, spin-polarised) on 4 vCPUs (AMD EPYC), summing to 4.0 min.", "r²SCAN single point, 3 runs (10 atoms, spin-polarised): from 18 s (392 k-points) to 22 s (196 k-points, light settings) on 16 vCPUs (AMD EPYC), summing to 59 s.", "r²SCAN relaxation (5 atoms, 256 k-points, spin-polarised, 5 steps): 36 s on 4 vCPUs (AMD EPYC).", "r²SCAN single point with band energies (5 atoms, 784 k-points, bands at 157 k-points, spin-polarised): 25 s on 16 vCPUs (AMD EPYC).", "Together these used 42 vCPU-minutes."]}}